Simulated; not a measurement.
{"material": "amorphous SiO₂/largely crystalline HfO₂ with an oxide layer of 75% Zr and 25% Lu", "family": "dipole layers between amorphous silica and largely crystalline hafnia", "design": {"dopant": "Zr", "codopant": "Lu", "share": 25}, "added_cations_1e14_per_cm2": {"Lu": 1.81, "Zr": 5.44}, "method": "Learned potentials made this structure. NEP89 quenched the two films, and PET-MAD relaxed them, and then, with every mass set to 25 u, melted the middle of the stack at 5000 K, held it at 3200 K for 4.5 ps, cooled it to 1400 K in 9 ps and then to 100 K, and relaxed it. r²SCAN at 500 eV (PAW, Γ point, dipole correction) then relaxed it for up to 12 steps, towards 0.12 eV/Å. Atoms tagged 0 stayed where the potentials put them, and those tagged 2 moved as one body. The undoped stacks' and crystalline oxides' values were calculated beforehand in the DFT code, with the same PAW files. A threshold shift is the vacuum step of a blank, which is the same stack with a layer of HfO₂, less this stack's.", "check_against_measurements": "This method missed its check: for six elements, differences between mean shifts were 0.32 V off, where 0.25 was allowed and predicting no change gives 0.44. That supports a large change's direction, and not its size. The other quantities are unchecked. No measured shift was compared for Lu. No measured shift was compared for Zr.", "limits": "There is no silicon channel, gate metal or fixed charge, and the layer was put at the interface by hand. The potentials have no explicit long-range electrostatics. PET-MAD's energies favour large dipoles more than r²SCAN's do, so it probably exaggerates differences between layers. The slab's free faces can set its gap. The melt's height is fixed by an assumed volume for each oxide, which the added thickness mostly repeats.", "note": "This is one small glass. Its step scatters from glass to glass by 0.6 to 1.2 V, depending on the layer, so only the mean of many is a prediction. A state's shares are as the DFT code divides it among the atoms, and another division would give other shares.", "zero_of_the_shifts": "The blank only adds HfO₂ to HfO₂, which should shift nothing, yet its vacuum step lies 0.26 ± 0.05 V from that of the stack with no layer, for an unknown cause. So the zero of these shifts is unsure by about that much, and those from the blank were mostly more negative than the measured ones. This layer's mean shift is negative from the blank and positive from the stack with no layer, so the calculation doesn't show which way it moves a threshold.", "threshold_shift_of_all_cells_V": {"mean": -0.093, "standard_error": 0.061, "cells": 127, "mean_from_the_stack_with_no_layer": 0.165}, "r2SCAN": {"vacuum_step_hafnia_less_silica_eV": -1.506, "slab_gap_eV": 4.161, "highest_filled_state_shares": {"Si": 0.01, "O": 0.96, "Hf": 0.01, "Zr": 0.01, "Lu": 0.0}, "lowest_empty_state_shares": {"Si": 0.01, "O": 0.36, "Hf": 0.26, "Zr": 0.36, "Lu": 0.01}, "threshold_shift_V": -0.515, "largest_force_left_eV_per_angstrom": 0.506, "dopants": {"Lu": {"effective_coordination_number": 5.01, "oxygen_bond_angstrom": 2.191, "share_of_its_oxygens_on_Si": 0.36, "share_of_its_oxygens_on_Hf": 0.64}, "Zr": {"effective_coordination_number": 4.88, "oxygen_bond_angstrom": 2.06, "share_of_its_oxygens_on_Si": 0.43, "share_of_its_oxygens_on_Hf": 0.64}}, "Si_O_Si_bridges": 40, "oxygens_on_one_Si": 17, "O_O_bonds": 0}, "structure_from_the_learned_potentials": {"cell_angstrom": [10.5, 10.5, 29.0], "elements": "Si O O Si O O Si O O O O O O O O O O O Si Si O Si O O O O Si Si O O Si O O Si Si O Si O Si Si O O O O Si Si O O O O O O O Si Si O O O Si Si Si O O Si O O O Si O O O Si O Hf Hf O Hf O O O Hf O O Hf O O O O O O Hf Hf Hf O O O O Hf O Hf Hf O O Hf Hf O O Hf O Hf Hf O Hf O Hf O Hf O O O O O Hf O O Hf O O O Hf O O O O O O O O O O O Hf O Hf O O Zr O Zr O O O Lu Zr O O O O O Zr O O Lu O O Zr Zr", "tags": "11011001011100100110111101100100010001010000011110010010001101101000101011122212211221222112121122221112122112222112111122112212112121122122111211111111111111111111111", "positions_angstrom": [[3.283, 8.286, 10.378], [3.392, 6.887, 9.552], [6.627, 9.704, 5.292], [9.217, 0.389, 10.432], [8.659, 7.989, 13.937], [6.718, 4.893, 7.486], [4.509, 2.993, 8.199], [5.87, 2.976, 9.119], [7.6, 8.615, 7.584], [8.93, 3.922, 12.505], [7.234, 9.513, 12.399], [8.745, 9.528, 9.723], [5.556, 5.339, 5.149], [1.045, 4.351, 5.81], [4.118, 9.557, 9.679], [8.348, 3.036, 8.149], [1.243, 9.675, 5.423], [7.65, 4.88, 9.93], [10.373, 4.343, 11.826], [0.204, 8.68, 6.2], [3.701, 7.916, 11.883], [2.751, 0.036, 13.695], [2.475, 0.34, 12.152], [10.0, 5.683, 10.999], [4.457, 6.346, 7.268], [8.155, 1.257, 11.277], [7.529, 7.944, 12.792], [7.862, 9.688, 6.369], [9.864, 2.401, 6.112], [6.898, 9.689, 15.573], [4.021, 10.445, 8.309], [7.293, 3.114, 5.701], [2.915, 6.08, 5.176], [0.604, 2.252, 9.483], [3.371, 5.82, 8.331], [4.822, 3.277, 6.62], [7.117, 3.914, 8.73], [9.815, 1.301, 9.238], [1.555, 5.878, 6.065], [8.588, 6.148, 10.38], [3.652, 4.265, 8.749], [3.831, 10.454, 5.188], [1.917, 5.953, 7.646], [3.85, 1.557, 8.398], [6.113, 4.17, 6.147], [3.014, 1.698, 16.133], [9.023, 7.029, 9.084], [10.443, 0.024, 11.449], [1.692, 9.561, 14.393], [1.891, 1.73, 6.041], [5.171, 9.845, 7.327], [0.334, 3.21, 10.743], [8.015, 0.734, 6.858], [0.844, 2.901, 6.546], [7.729, 4.957, 16.572], [9.223, 9.119, 5.691], [2.683, 10.059, 7.473], [0.941, 3.118, 8.159], [1.486, 10.444, 10.945], [9.076, 8.528, 8.503], [2.395, 0.167, 5.986], [1.026, 4.491, 12.9], [3.66, 3.219, 16.0], [8.362, 2.306, 6.678], [1.777, 8.942, 10.418], [4.749, 7.971, 5.27], [0.517, 7.113, 5.808], [4.431, 6.442, 5.654], [7.773, 7.006, 11.503], [0.293, 8.938, 7.807], [1.74, 1.149, 9.876], [5.069, 9.499, 5.728], [0.122, 7.547, 15.983], [10.139, 2.279, 16.099], [1.328, 9.123, 19.747], [3.75, 9.082, 22.032], [4.867, 7.334, 22.32], [6.232, 0.331, 23.793], [2.289, 3.853, 19.621], [3.748, 5.588, 22.032], [4.865, 0.333, 22.318], [10.305, 5.592, 18.263], [2.428, 0.334, 19.877], [7.53, 9.077, 23.421], [3.75, 2.085, 22.03], [10.345, 7.087, 20.263], [9.0, 5.58, 22.032], [6.276, 2.077, 21.834], [8.674, 0.327, 23.843], [9.209, 4.272, 16.247], [1.031, 9.413, 16.274], [2.282, 9.081, 23.425], [6.309, 1.984, 16.245], [3.426, 3.835, 23.844], [10.361, 0.324, 20.174], [1.056, 3.768, 15.655], [8.674, 3.826, 23.842], [4.864, 3.836, 22.318], [8.679, 7.329, 23.849], [7.527, 2.076, 23.419], [6.626, 2.233, 19.861], [7.643, 0.48, 19.665], [5.523, 2.164, 18.138], [2.279, 2.083, 23.42], [8.911, 5.462, 19.731], [0.983, 3.834, 23.794], [9.001, 9.077, 22.032], [6.027, 5.617, 19.698], [3.569, 7.564, 15.772], [10.118, 7.329, 22.324], [10.114, 3.828, 22.319], [1.03, 9.072, 21.841], [7.53, 5.578, 23.421], [3.749, 5.446, 13.76], [6.595, 8.895, 19.631], [3.431, 7.336, 23.851], [3.703, 7.453, 17.708], [2.235, 5.689, 17.555], [5.174, 0.359, 20.157], [7.918, 8.997, 18.033], [6.278, 9.075, 21.837], [6.238, 7.329, 23.794], [1.233, 2.059, 19.643], [5.038, 3.828, 20.115], [6.233, 3.832, 23.792], [2.279, 5.584, 23.424], [5.137, 7.371, 20.23], [1.026, 2.077, 21.836], [10.39, 1.928, 18.15], [9.146, 0.144, 18.337], [6.277, 5.579, 21.836], [7.782, 6.482, 16.075], [1.027, 5.577, 21.838], [10.337, 4.01, 20.251], [4.157, 9.72, 13.834], [3.425, 0.335, 23.843], [8.999, 2.076, 22.028], [9.67, 10.187, 16.207], [0.988, 7.328, 23.799], [0.984, 0.333, 23.794], [8.096, 1.638, 16.969], [1.364, 5.664, 19.669], [7.59, 7.024, 19.885], [10.115, 0.328, 22.319], [2.57, 9.319, 17.743], [4.852, 5.8, 18.065], [0.488, 5.589, 16.436], [7.513, 5.074, 18.18], [4.109, 7.312, 13.767], [2.438, 7.394, 19.525], [2.788, 1.909, 17.964], [1.44, 1.067, 16.144], [3.793, 3.902, 18.077], [6.09, 10.098, 13.895], [2.975, 1.547, 14.332], [7.628, 3.926, 20.25], [5.11, 8.962, 18.215], [6.092, 7.66, 13.594], [6.5, 1.633, 14.12], [4.04, 0.269, 18.487], [9.54, 1.777, 14.284], [4.375, 0.733, 16.356], [2.579, 3.798, 14.059], [6.618, 3.915, 15.985], [0.11, 9.191, 18.241], [8.437, 8.382, 15.916], [8.204, 2.205, 12.988]]}, "structure_after_r2SCAN": {"cell_angstrom": [10.5, 10.5, 29.0], "elements": "Si O O Si O O Si O O O O O O O O O O O Si Si O Si O O O O Si Si O O Si O O Si Si O Si O Si Si O O O O Si Si O O O O O O O Si Si O O O Si Si Si O O Si O O O Si O O O Si O Hf Hf O Hf O O O Hf O O Hf O O O O O O Hf Hf Hf O O O O Hf O Hf Hf O O Hf Hf O O Hf O Hf Hf O Hf O Hf O Hf O O O O O Hf O O Hf O O O Hf O O O O O O O O O O O Hf O Hf O O Zr O Zr O O O Lu Zr O O O O O Zr O O Lu O O Zr Zr", "tags": "11011001011100100110111101100100010001010000011110010010001101101000101011122212211221222112121122221112122112222112111122112212112121122122111211111111111111111111111", "positions_angstrom": [[3.302, 8.289, 10.379], [3.362, 6.898, 9.541], [6.627, 9.704, 5.292], [9.205, 0.358, 10.306], [9.116, 7.772, 13.888], [6.718, 4.893, 7.486], [4.509, 2.993, 8.199], [5.863, 2.99, 9.118], [7.6, 8.615, 7.584], [9.415, 3.795, 12.74], [7.82, 9.464, 12.477], [8.807, 9.429, 9.737], [5.556, 5.339, 5.149], [1.045, 4.351, 5.81], [4.102, 9.566, 9.673], [8.348, 3.036, 8.149], [1.243, 9.675, 5.423], [7.71, 4.847, 9.931], [10.67, 4.244, 11.783], [0.204, 8.68, 6.2], [3.842, 7.907, 11.834], [3.349, 0.049, 13.461], [2.512, 0.435, 12.145], [10.158, 5.532, 10.937], [4.457, 6.346, 7.268], [8.2, 1.287, 11.11], [7.903, 7.86, 12.84], [7.862, 9.688, 6.369], [9.864, 2.401, 6.112], [7.762, 9.725, 15.561], [4.021, 10.445, 8.309], [7.293, 3.114, 5.701], [2.915, 6.08, 5.176], [0.614, 2.152, 9.406], [3.371, 5.82, 8.331], [4.822, 3.277, 6.62], [7.117, 3.914, 8.73], [9.886, 1.157, 9.072], [1.555, 5.878, 6.065], [8.732, 6.052, 10.365], [3.652, 4.265, 8.749], [3.831, 10.454, 5.188], [1.917, 5.953, 7.646], [3.85, 1.557, 8.398], [6.113, 4.17, 6.147], [3.931, 1.603, 15.904], [9.1, 6.958, 9.054], [10.433, 0.156, 11.44], [2.644, 9.284, 14.225], [1.891, 1.73, 6.041], [5.171, 9.845, 7.327], [0.231, 3.004, 10.714], [8.015, 0.734, 6.858], [0.844, 2.901, 6.546], [8.668, 4.799, 16.497], [9.223, 9.119, 5.691], [2.683, 10.059, 7.473], [0.941, 3.118, 8.159], [1.515, 10.473, 10.981], [9.099, 8.464, 8.486], [2.395, 0.167, 5.986], [1.568, 4.314, 12.538], [4.491, 3.15, 15.741], [8.362, 2.306, 6.678], [1.79, 8.945, 10.534], [4.749, 7.971, 5.27], [0.517, 7.113, 5.808], [4.431, 6.442, 5.654], [8.002, 6.919, 11.536], [0.293, 8.938, 7.807], [1.773, 1.099, 9.839], [5.069, 9.499, 5.728], [1.019, 7.383, 15.842], [11.07, 2.08, 15.95], [2.399, 9.117, 19.642], [4.798, 8.909, 21.906], [5.915, 7.161, 22.195], [7.28, 0.158, 23.668], [3.35, 3.731, 19.439], [4.796, 5.414, 21.907], [5.913, 0.16, 22.193], [11.269, 5.399, 18.14], [3.495, 0.341, 19.794], [8.579, 8.903, 23.296], [4.798, 1.912, 21.905], [11.317, 6.843, 20.155], [10.048, 5.407, 21.907], [7.324, 1.904, 21.709], [9.723, 0.154, 23.718], [10.137, 4.126, 16.152], [2.089, 9.168, 16.223], [3.33, 8.908, 23.3], [7.378, 1.779, 16.123], [4.474, 3.662, 23.719], [11.411, 0.147, 20.054], [1.898, 3.62, 15.441], [9.723, 3.652, 23.717], [5.913, 3.663, 22.193], [9.728, 7.156, 23.724], [8.575, 1.903, 23.294], [7.669, 2.095, 19.731], [8.69, 0.34, 19.556], [6.536, 1.899, 17.985], [3.327, 1.91, 23.295], [9.892, 5.292, 19.625], [2.031, 3.66, 23.669], [10.05, 8.903, 21.906], [6.99, 5.475, 19.555], [4.06, 7.752, 15.854], [11.167, 7.155, 22.198], [11.163, 3.655, 22.194], [2.078, 8.899, 21.716], [8.578, 5.404, 23.296], [3.845, 5.717, 13.912], [7.566, 8.769, 19.497], [4.479, 7.162, 23.726], [4.633, 7.379, 17.723], [3.183, 5.545, 17.428], [6.205, 0.154, 20.029], [8.897, 8.859, 17.928], [7.326, 8.902, 21.712], [7.286, 7.156, 23.669], [2.247, 2.004, 19.505], [6.102, 3.649, 19.956], [7.281, 3.658, 23.667], [3.327, 5.411, 23.299], [6.108, 7.235, 20.091], [2.074, 1.904, 21.711], [11.441, 1.734, 18.014], [10.188, -0.03, 18.234], [7.326, 5.406, 21.711], [8.718, 6.357, 16.113], [2.076, 5.404, 21.713], [11.409, 3.818, 20.116], [4.819, 9.9, 13.259], [4.474, 0.162, 23.718], [10.047, 1.903, 21.903], [10.652, 9.954, 16.115], [2.036, 7.155, 23.674], [2.032, 0.16, 23.669], [9.153, 1.499, 16.888], [2.345, 5.505, 19.513], [8.564, 6.854, 19.734], [11.164, 0.154, 22.194], [3.574, 9.3, 17.786], [5.81, 5.726, 17.922], [1.404, 5.453, 16.294], [8.437, 4.821, 18.116], [4.327, 7.566, 13.741], [3.406, 7.274, 19.416], [3.797, 1.803, 17.732], [2.411, 0.824, 15.995], [4.743, 3.834, 17.778], [6.683, 10.079, 13.952], [3.669, 1.529, 14.114], [8.72, 3.708, 20.202], [6.088, 8.849, 18.068], [6.43, 7.734, 13.637], [7.435, 1.507, 14.026], [5.058, 0.217, 18.347], [10.471, 1.556, 14.17], [5.317, 0.63, 16.022], [3.182, 3.771, 13.771], [7.555, 3.74, 15.93], [1.15, 8.996, 18.149], [9.294, 8.307, 15.825], [9.069, 1.899, 12.833]]}, "run_times": ["melt and quench of 2 cells with the learned potential PET-MAD, 64 runs (167 atoms): 2,313 to 8,141 s each on 4 vCPUs (AMD EPYC, Intel Xeon).", "r²SCAN relaxation, 128 runs (167 atoms): 123 to 738 s each on 16 vCPUs (AMD EPYC, Intel Xeon).", "HSE06 single point, 4 runs (167 atoms): 659 to 696 s each on 16 vCPUs (AMD EPYC)."]}